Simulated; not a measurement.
{"formula": "Pt3Ge2", "space_group": "Pnma", "property": "lattice thermal conductivity", "of": {"temperature_K": 600}, "method": {"name": "the phonons' Boltzmann equation with three-phonon, four-phonon and isotope scattering but none by electrons, and wave-like tunnelling between branches, on forces from r²SCAN", "program": "The DFT code, phono3py 4.13 and FourPhonon 1.3, with our own scripts for the force constants", "known_error": "In our tests near 300 K, some in PBEsol, crystals that were too anharmonic for this method or had imaginary modes came out at 0.3 to 4 times the measured value."}, "notes": ["In r²SCAN the crystal has no gap, or one of under 0.1 eV. Heat that electrons carry, which is most of a good metal's, is left out, and so is their scattering of phonons. In our test, InAs, InSb and black phosphorus, whose calculated gaps are under 0.1 eV, came within 13% of their measured conductivities. Cu, TiC and θ-TaN came within 15% of the lattice's part in published calculations that have that scattering, but W was 4 times as high. Al was about 2 to 3.5 times as high as published even without it. TiN, HfN, TaC and NbC, which were checked for their high values, were 4 to 9 times as high as published lattice parts.", "An element's sites are numbered in the order in which the structure lists them.", "The supercells' electrons are smeared by 0.2 eV, which weakens any anomaly that comes from the Fermi surface.", "Wavevectors q are in the reciprocal axes of the conventional cell.", "The values leave out spin–orbit coupling."], "caution": "Some of these results are doubtful; see the notes after them.", "values": {"conductivity_W_per_m_K": null}, "structure": {"cell": {"a": 12.304, "b": 7.576, "c": 6.913}, "sites": [["Pt", "4c", 0.2152, 0.25, 0.1515], ["Pt", "4c", 0.2169, 0.25, 0.5936], ["Pt", "8d", 0.0889, 0.5593, 0.1272], ["Pt", "8d", 0.0911, 0.5583, 0.6241], ["Ge", "4c", 0.0063, 0.25, 0.1271], ["Ge", "4c", 0.0088, 0.25, 0.6216], ["Ge", "8d", 0.2462, 0.0243, 0.8744]], "relaxed_in": "r²SCAN", "starting_structure": "a measured one from the Crystallography Open Database"}, "ground_state": {"method": "r²SCAN", "program": "dft", "energy_above_hull_meV_per_atom": 5, "magnetic_order": "none"}, "notes_on_the_results": {"notes": ["The conductivity isn't settled, since in displacements as large as thermal motion's at 600 K the cubic forces are 30.6% of the harmonic ones, and we trust force constants of the lattice at rest only up to 30%. The fitted force constants give no imaginary phonon.", "Its phonons' widths are on average 10.9% of their frequencies, where we trust this perturbation theory only up to 8%. The solution itself came to 0.74 W/(m K), as a mean over directions. That and the figures below may be far off, and count as no values. In our tests, crystals that were too anharmonic mostly came out at 0.4 to 0.9 times their measured conductivities, but CuI at 4 times. The force constants were fitted to the forces in 36 randomly displaced supercells, without the long-range forces of Born charges, which need a gap.", "By direction, the solution came to 0.66 W/(m K) along a, 0.88 along b and 0.67 along c.", "The heat capacity is 2.55 MJ/(m³ K). In displacements as large as classical thermal motion's, the cubic forces are 31% of the harmonic ones. The strongest bonds set that figure, which says little of a loosely held atom. Over all the modes, most of which carry little heat, the phonons' widths are on average 10.9% of their frequencies. Four-phonon collisions make 20% of the scattering of those that carry the heat.", "Half of the heat is carried by phonons below 37 cm⁻¹, and nine tenths below 95, in a spectrum that reaches 244. Half is carried by free paths of over 6.4 nm, in modes that hold 0.58% of the heat capacity. Half is carried by phonons that are faster than 1.7 km/s, and half by those that live longer than 3.2 ps. These medians follow whichever modes still carry the heat, so more scattering can raise them.", "By frequency, 58% of the heat is carried below 40 cm⁻¹, and from there, in steps of 20 cm⁻¹, the shares are 20, 7, 6, 3 and 2%, with 5% above 140. By branch, counted from the lowest at each wavevector, the first 6 carry 19, 22, 9, 13, 4 and 4%, and the other 114 together 29%.", "These are the 8 modes with the largest shares of the heat on this mesh of 105 wavevectors, each with its number of equivalent wavevectors, its frequency, speed and lifetime, and their joint share: branch 3 at q = (0, 0, 1/7), ×2, 25 cm⁻¹, 3.5 km/s, 13 ps, 6.2%; branch 4 at q = (1/3, 0, 0), ×2, 37 cm⁻¹, 3.9 km/s, 6.5 ps, 5.9%; branch 4 at q = (0, 1/5, 0), ×2, 38 cm⁻¹, 3.9 km/s, 4.1 ps, 3.5%; branch 6 at q = (0, 1/5, 1/7), ×4, 45 cm⁻¹, 3.3 km/s, 3.2 ps, 3.0%; branch 5 at q = (1/3, 0, 1/7), ×4, 43 cm⁻¹, 3.4 km/s, 2.6 ps, 2.9%; branch 2 at q = (1/3, 1/5, 1/7), ×8, 26 cm⁻¹, 1.7 km/s, 5.8 ps, 2.7%; branch 1 at q = (1/3, 0, 1/7), ×4, 20 cm⁻¹, 1.7 km/s, 9.5 ps, 2.6%; branch 2 at q = (1/3, 0, 0), ×2, 20 cm⁻¹, 2.1 km/s, 8.8 ps, 2.5%. The modes nearest Γ also stand for the longer waves that the mesh misses, so their shares, and those of the lowest frequencies, depend on the mesh. The four-phonon rates are sampled at random, so the lifetime and share of a mode that is scattered mostly that way can be far off.", "It would be 16% higher without four-phonon scattering, the same with one isotope of each element, and the same by relaxation times, which treat every collision as resisting the flow. Tunnelling between modes gives 41% of it, or 0.30 W/(m K), which is left out of the shares of the heat above. Our own correction for the longest sound waves, which phono3py's mesh samples poorly, gives 11% of the conductivity. In grains of 100 nm, whose walls scatter every phonon, it is 0.69 W/(m K), or 93% as much. That includes 0.30 W/(m K) of tunnelling, which was calculated again with the walls' scattering added to the modes' widths. Of the heat in those grains, tunnelling aside, half is carried below 38 cm⁻¹ and nine tenths below 101, and the lowest three branches carry 48%. With tunnelling, the conductivity within such a grain is 0.61 W/(m K) along a, 0.84 along b and 0.62 along c. Tunnelling isn't calculated again for the mean values without four-phonon scattering and with one isotope of each element, but is held at 0.30 W/(m K).", "By the fitted force constants, the lowest optical mode at Γ is 36 cm⁻¹, with 77% of its kinetic energy on Pt (41% on Pt4 and 35% on Pt3) and 23% on Ge (18% on Ge3); and the lowest mode of the waves that double the cell, at q = (1/2, 0, 0), is 22 cm⁻¹, moving the atoms mostly along c, with 82% of its kinetic energy on Pt (31% on Pt3 and 27% on Pt4) and 18% on Ge. Under 40 cm⁻¹ the fit can be off by tens of cm⁻¹, and can hide a weak instability. A mode can be low because its atoms are heavy, so these shares needn't show which atom is held most loosely.", "At 600 K its phonons are strongly damped. Heat then also shifts their frequencies, which is left out, and can change the value by a third or more.", "A separate calculation of its harmonic spectrum, by frozen waves, found no imaginary mode at its own wavevectors."]}, "run_times": {"this_property": ["Drawing of randomly displaced supercells: 3 s on 4 vCPUs (AMD EPYC).", "r²SCAN single point, 40 runs: from 93 s (120 atoms, 16 k-points) to 4.6 min (200 atoms, 12 k-points) on 16 vCPUs (AMD EPYC), summing to 1.7 h.", "phono3py and FourPhonon, phonon Boltzmann transport with three-phonon scattering and randomly sampled four-phonon processes, after a fit of force constants to given forces (40 atoms, 105 three-phonon q-points): 9.4 min on 16 vCPUs (AMD EPYC).", "Together these used 30 vCPU-hours."]}}